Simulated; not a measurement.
{"formula": "La2MgS4", "space_group": "Pnma", "property": "refractive index and optical absorption", "method": {"name": "r²SCAN+rVV10 by independent particles, moved to HSE06's gap, without excitons, local fields, phonons or spin–orbit coupling", "program": "dft", "known_error": "In our tests on 54 crystals with direct gaps over 1.2 eV, it missed the refractive index measured below the gap by 3% on average, while Abbe numbers were about a quarter too high, and absorption near the edge was often only half the measured."}, "notes": ["r²SCAN+rVV10 misplaces the f levels of La, so the transitions from or to them are unreliable.", "The onsets share the error of HSE06's gap. In our tests on 150 semiconductors to which it gave 1 to 4 eV, HSE06 missed the measured gap by 0.3 eV on average, and was up to about 1 eV too narrow in ionic ones.", "The remaining notes are on the crystal's structure and ground state.", "The gap in r²SCAN+rVV10 is typically 20 to 30% too narrow, by our tests."], "values": {"refractive_index_at_long_wavelengths": 2.22, "electronic_permittivity": 4.91, "refractive_index_at_589_nm": 2.32, "refractive_index_at_589_nm_by_polarisation": {"along a": 2.32, "along b": 2.35, "along c": 2.29}, "birefringence_at_long_wavelengths": 0.046, "birefringence_at_589_nm": 0.059, "abbe_number": 16, "onset_of_direct_absorption_at_1_per_μm_eV": 3.88, "onset_above_band_gap_eV": 0.17, "onset_of_direct_absorption_at_10_per_μm_eV": 4.24, "direct_absorption_at_589_nm_per_μm": 0, "efficiency_of_an_ideal_solar_cell_0.5_μm_thick_by_direct_absorption_percent": 0.2}, "structure": {"cell": {"a": 14.031, "b": 8.392, "c": 6.666}, "sites": [["La", "4a", 0, 0, 0], ["La", "4c", 0.2261, 0.25, 0.4835], ["Mg", "4c", 0.4014, 0.25, 0.9177], ["S", "4c", 0.062, 0.25, 0.7369], ["S", "4c", 0.4094, 0.25, 0.277], ["S", "8d", 0.1714, 0.5226, 0.2419]], "relaxed_in": "r²SCAN+rVV10", "starting_structure": "a calculated one from the Materials Project"}, "ground_state": {"method": "r²SCAN+rVV10", "program": "dft", "energy_above_hull_meV_per_atom": 102, "magnetic_order": "none"}, "notes_on_the_results": {"notes": ["Every transition is moved up by 0.55 eV, which makes the least direct gap 3.71 eV, as in HSE06. That is also its band gap.", "The transition across r²SCAN+rVV10's least direct gap, at Γ, is weak: its Kane energy 2|p|²/m is 0.15 eV, as a mean over polarisations (0.45 along a, 0.00 along b and 0.00 along c). That is summed over the 2 transitions within about 0.03 eV of the lowest. The first transition at that point whose mean Kane energy is 1 eV or more lies 0.75 eV higher.", "Some polarisation reaches 1 per μm at 3.86 eV, and at 4.10 eV all of them do, a spread of 0.24 eV. By axis, it is first reached at 4.02 eV along a, 3.86 eV along b and 4.10 eV along c.", "Up to 11 eV, the mean ε₂, smoothed by 0.1 eV, has peaks of 7.2 at 5.1 eV and 6.8 at 7.6 eV.", "The remaining notes are on the crystal's structure and ground state.", "Another structure of this formula, one from the Materials Project in space group Pca2_1, lies 22 meV per atom below the crystal."]}, "run_times": {"this_property": ["HSE06 single point with band energies (28 atoms, 8 k-points, bands at 5 k-points): 25 s on 32 vCPUs (AMD EPYC).", "r²SCAN+rVV10 single point with independent-particle optics (28 atoms, 24 k-points, 12-point k-mesh for the optics, 347 bands, k·p interpolation between the k-points): 71 s on 16 vCPUs (AMD EPYC).", "r²SCAN+rVV10 single point with independent-particle optics (28 atoms, 24 k-points, 1 k-point for the optics, 155 empty bands): 27 s on 16 vCPUs (AMD EPYC).", "Together these used 39 vCPU-minutes."]}}